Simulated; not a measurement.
{"formula": "NiTe2Se2", "space_group": "C2/m", "property": "orbital make-up of the electronic states", "method": {"name": "r²SCAN+rVV10, with Löwdin's projections of the states", "program": "our DFT code", "known_error": "In our tests on 61 crystals, our DFT code and VASP agreed within 0.05 eV on a centre and 1 point on a share nine times in ten, but another choice of orbitals often changes a share by 10 to 60% of itself, and typically moves a centre by 0.1 eV, or by 0.3 for an early metal's d and 0.7 for a metal's p."}, "notes": ["Our DFT code projects the states on free atoms' orbitals, made orthogonal by Löwdin's method, and our own script averages over energy, so counts and shares are approximate.", "A shell's centre is the mean energy of the middle 80% of its filled states, over all its element's atoms, and its marks are the means around their 10% and 90% points. Its count includes its share of the bonds, so a formally empty shell has one too.", "Energies are from the Fermi level, and states are counted down to −12 eV, or −17 for Te 5s, Te 5p and Se 4p. A shell may have gaps between its marks, so its centre is a mean and needn't be a level. Weight in a distant band can pull a mark far out, and the centre too.", "Densities of states are of both spins, and are converged to about 5%, except beside narrow peaks and in dips. Those at the Fermi level are averaged over about 0.1 eV, so beside a steep edge they take in its tail.", "The rest of the states lies in shells that aren't named, such as most elements' outer s, or in no orbital, as between the atoms. Most metals' empty p shells aren't projected on, so their neighbours' counts and shares take in part of that weight.", "These states are calculated without spin–orbit coupling, which would split Se 4p and Te 5p."], "caution": "The crystal's structure or ground state is in some doubt; see the notes after the results.", "values": {"filled_shells": {"Ni 3d": {"electrons_per_atom": 8.8, "centre_eV": -2.6, "lower_mark_eV": -4.2, "upper_mark_eV": -1.4}, "Te 5s": {"electrons_per_atom": 1.9, "centre_eV": -11.72, "lower_mark_eV": -14.4, "upper_mark_eV": -6.6}, "Te 5p": {"electrons_per_atom": 3.9, "centre_eV": -3.65, "lower_mark_eV": -7.3, "upper_mark_eV": -1.1}, "Se 4p": {"electrons_per_atom": 4.4, "centre_eV": -3.14, "lower_mark_eV": -6.5, "upper_mark_eV": -1.0}}, "states_at_the_fermi_level_per_eV_per_atom": 0.42, "mean_states_per_eV_per_atom_in_ranges_from_the_fermi_level": {"−1.5 to 0 eV": 0.57, "−0.3 to 0 eV": 0.32, "0 to 0.3 eV": 0.47, "0 to 1.5 eV": 0.52}, "shares_at_the_fermi_level_percent": {"Te 5p": 37, "Ni 3d": 28, "Se 4p": 28, "Te 5s": 3, "the rest": 5}, "states_at_the_fermi_level_per_eV_per_atom_of_its_element": {"Ni 3d": 0.6, "Te 5s": 0.027, "Te 5p": 0.39, "Se 4p": 0.29}}, "structure": {"cell": {"a": 10.158, "b": 3.88, "c": 6.453, "beta": 95.17}, "sites": [["Ni", "2a", 0, 0, 0], ["Te", "4i", 0.3912, 0, 0.7805], ["Se", "4i", 0.1449, 0, 0.7282]], "relaxed_in": "r²SCAN+rVV10", "starting_structure": "a calculated one from the Alexandria database"}, "ground_state": {"method": "r²SCAN+rVV10", "program": "our DFT code", "energy_above_hull_meV_per_atom": 107, "magnetic_order": "ferromagnetic", "kind_of_order_is_decided_in_this_method": false}, "notes_on_the_results": {"notes": ["Within 1.5 eV of the Fermi level the density of states, per eV and atom and averaged over about 0.1 eV, is highest (1.05) at −1.40 eV. Within 1.5 eV of the Fermi level it is lowest (0.26) at −0.35 eV.", "The remaining notes are on the crystal's structure and ground state.", "The magnetic order is undecided, since the lowest states are too close to rank with confidence. DFT often gives a metal weak moments that the real one lacks, so this one's may not be real."]}, "run_times": {"this_property": ["Our DFT code, r²SCAN+rVV10 single point with density of states (5 atoms, 600 k-points, 3,240-point k-mesh for the density of states, spin-polarised): 97 s on 16 vCPUs (Intel Xeon)."]}}